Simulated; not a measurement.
{"formula": "Gd8Rh5C12", "space_group": "C2/m", "property": "orbital make-up of the electronic states", "method": {"name": "r²SCAN, with Löwdin's projections of the states", "program": "our DFT code", "known_error": "In our tests on 61 crystals, our DFT code and VASP agreed within 0.05 eV on a centre and 1 point on a share nine times in ten, but another choice of orbitals often changes a share by 10 to 60% of itself, and typically moves a centre by 0.1 eV, or by 0.3 for an early metal's d and 0.7 for a metal's p."}, "notes": ["Our DFT code projects the states on free atoms' orbitals, made orthogonal by Löwdin's method, and our own script averages over energy, so counts and shares are approximate.", "A shell's centre is the mean energy of the middle 80% of its filled states, over all its element's atoms, and its marks are the means around their 10% and 90% points. Its count includes its share of the bonds, so a formally empty shell has one too.", "r²SCAN puts Gd's filled 4f states about 3 eV too high, and its empty ones too low.", "Energies are from the Fermi level, and states are counted down to −12 eV, or −17 for Gd 5d and C 2p. A shell may have gaps between its marks, so its centre is a mean and needn't be a level. Weight in a distant band can pull a mark far out, and the centre too.", "Densities of states are of both spins, and are converged to about 5%, except beside narrow peaks and in dips. Those at the Fermi level are averaged over about 0.1 eV, so beside a steep edge they take in its tail.", "The rest of the states lies in shells that aren't named, such as most elements' outer s, or in no orbital, as between the atoms. Most metals' empty p shells aren't projected on, so their neighbours' counts and shares take in part of that weight.", "The d shell of Gd is wide enough to take in part of the neighbours' states, so its weight in the filled states and at the Fermi level can be too high.", "These states are calculated without spin–orbit coupling, which would split Gd 4f.", "The remaining notes are on the crystal's structure and ground state.", "r²SCAN can choose the wrong magnetic order in a metal."], "caution": "The crystal's structure or ground state is in some doubt; see the notes after the results.", "structure": {"cell": {"a": 27.928, "b": 3.622, "c": 7.463, "beta": 93.11}, "sites": [["Gd", "4i", 0.2944, 0, 0.8792], ["Gd", "4i", 0.3012, 0, 0.3893], ["Gd", "4i", 0.4121, 0, 0.1702], ["Gd", "4i", 0.4532, 0, 0.7062], ["Rh", "2a", 0, 0, 0], ["Rh", "4i", 0.1084, 0, 0.4856], ["Rh", "4i", 0.1174, 0, 0.1275], ["C", "4i", 0.023, 0, 0.7568], ["C", "4i", 0.0483, 0, 0.6165], ["C", "4i", 0.1594, 0, 0.8861], ["C", "4i", 0.168, 0, 0.3498], ["C", "4i", 0.207, 0, 0.8716], ["C", "4i", 0.2158, 0, 0.3679]], "relaxed_in": "r²SCAN", "starting_structure": "a calculated one from the Materials Project"}, "values": {"filled_shells": {"Gd 5d": {"electrons_per_atom": 1.9, "centre_eV": -3.43, "lower_mark_eV": -9.1, "upper_mark_eV": -0.6}, "Gd 4f": {"electrons_per_atom": 7.1, "centre_eV": -5.17, "lower_mark_eV": -5.4, "upper_mark_eV": -4.8}, "Rh 4d": {"electrons_per_atom": 8.2, "centre_eV": -2.63, "lower_mark_eV": -5.4, "upper_mark_eV": -1.2}, "C 2p": {"electrons_per_atom": 3.1, "centre_eV": -5.12, "lower_mark_eV": -10.2, "upper_mark_eV": -1.9}}, "states_at_the_fermi_level_per_eV_per_atom": 0.23, "mean_states_per_eV_per_atom_in_ranges_from_the_fermi_level": {"−1.5 to 0 eV": 0.36, "−0.3 to 0 eV": 0.25, "0 to 0.3 eV": 0.28, "0 to 1.5 eV": 0.44}, "shares_at_the_fermi_level_percent": {"Gd 5d": 38, "C 2p": 26, "Rh 4d": 20, "Gd 4f": 4, "the rest": 12}, "states_at_the_fermi_level_per_eV_per_atom_of_its_element": {"Gd 5d": 0.28, "Gd 4f": 0.028, "Rh 4d": 0.24, "C 2p": 0.12}}, "ground_state": {"method": "r²SCAN", "program": "our DFT code", "energy_above_hull_meV_per_atom": 0, "magnetic_order": "antiferromagnetic", "kind_of_order_is_decided_in_this_method": false}, "notes_on_the_results": {"notes": ["Within 1.5 eV of the Fermi level the density of states, per eV and atom and averaged over about 0.1 eV, is highest (1.08) at the upper end of that range. Within 1.5 eV of the Fermi level it is lowest (0.23) at −0.05 eV.", "The remaining notes are on the crystal's structure and ground state.", "The magnetic order is undecided, since the lowest states are too close to rank with confidence."]}, "run_times": {"this_property": ["Our DFT code, r²SCAN single point with density of states (50 atoms, 300 k-points, 1,620-point k-mesh for the density of states, spin-polarised): 23 min on 32 vCPUs (AMD EPYC)."]}}